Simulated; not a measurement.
{"molecule": "ZrCpBr3", "what": "The cross section and rate for the ionisation of tribromo(cyclopentadienyl)zirconium by electrons, with its polarisability, in the gas", "formula": "C5H5Br3Zr", "ligands": {"Cp": "cyclopentadienyl"}, "about": "Each species is calculated as one molecule in vacuum, in its lowest form found. Molecules are chosen to fill series, and some have never been made.", "series": ["The ions of MCpBr3, in the gas", "The ions of ZrBr3X, in the gas", "The ions of ZrCpX3, in the gas", "The ions of ZrCpBrₙ, in the gas"], "method": {"structure": "The lowest form found of the neutral, a singlet, from starts that the learned potential OrbMol-v2 proposed. It was relaxed in ωB97X-D3(BJ), in PySCF.", "cross_section": "The binary-encounter-Bethe (BEB) model of Kim and Rudd (Phys. Rev. A 50, 3954), a formula with no fitted constant, on the binding and kinetic energies of Hartree–Fock orbitals from PySCF 2.15.1. Those are in def2-TZVP. The level with the largest share (97%) of the orbital that ωB97X-D3(BJ)'s ion lacks is moved to ωB97M-V's vertical ionisation energy, as is any that lies above that, and the others keep Hartree–Fock's energies, which are often too deep. The rates depend strongly on those levels, so they're rougher than the peak. It's the total over all the ions that a collision gives, but leaves out excitation followed by autoionisation. Orbitals of like energies are listed together. Atoms beyond Ne have that basis uncontracted, and SBKJC core potentials, after Huo and Kim (Chem. Phys. Lett. 319, 576). Ionisation from those cores is left out.", "on_G₀W₀'s_levels": "The same sum, on ωB97X-D3(BJ)'s orbitals in that basis, with their binding energies from PySCF's G₀W₀ (density-fitted, by analytic continuation), and with no level moved. Each estimates a band of the photoelectron spectrum, without spin–orbit coupling, though beyond about 20 eV a real band often breaks up into satellites. Levels that DFT puts deeper than 40 eV only keep DFT's energies, and are marked so. A level's make-up is Löwdin's, in the free atoms' orbitals.", "dipole_and_polarisability": "ωB97M-V without its VV10 term, in PySCF, with all electrons in x2c-TZVPPall and diffuse functions. The polarisability is the electronic part alone, from the dipole in small static fields."}, "checks_against_measurements": ["On 1 measured peak cross section of a transition metal's compound, BEB on Hartree–Fock's levels is off by 0.30 Å² (2.0%), but that is too few to judge. BEB on G₀W₀'s levels is off by 9.7%.", "The rates, and the cross sections away from the peak, aren't checked.", "On 23 measured first photoelectron bands of transition metals' compounds (mostly closed shells), G₀W₀ is off by a mean of 0.25 eV (2.6%) and at most 0.7 eV, which passes the limit of 5% that was set beforehand. Their deeper levels aren't checked.", "On 16 measured polarisabilities (of hydrides, halides, three metallocenes and OsO4), ωB97M-V is off by a mean of 0.31 Å³ (3.6%), which passes the limit of 6% that was set beforehand, as do its trends. It had no case like this one, so this counts as unchecked."], "vertical_ionisation_energy_eV": {"ωB97M-V": 9.6, "PBE0-D3(BJ)": 9.24, "r²SCAN-D4": 9.04, "B2GP-PLYP-D3(BJ)": 9.48}, "Hartree–Fock_orbitals_[binding_eV,kinetic_eV,electrons]": [[10.0, 26.9, 4, "moved to the ionisation energy"], [10.8, 18.5, 2], [11.6, 19.3, 4], [11.9, 17.9, 4], [12.1, 18.3, 2], [12.6, 21.6, 6], [15.6, 36.8, 4], [16.0, 25.4, 2], [16.3, 34.2, 4], [20.5, 26.1, 2], [21.4, 36.0, 4], [27.4, 14.3, 6], [27.6, 41.4, 4], [33.2, 39.1, 2], [43.3, 40.5, 6], [70.6, 27.8, 2], [307.0, 435.9, 10]], "BEB_cross_section_Å²": {"10 eV": 0.127, "12 eV": 1.08, "15 eV": 4.8, "20 eV": 10.8, "30 eV": 18.5, "50 eV": 24.4, "70 eV": 25.3, "100 eV": 24.2, "200 eV": 18.7, "500 eV": 10.7, "1000 eV": 6.45}, "its_peak": {"eV": 68, "Å²": 25.3}, "BEB_rate_coefficient_for_Maxwellian_electrons_m³_per_s": {"kT = 2 eV": {"value": 7.4e-16, "with_the_methods'_highest_and_lowest_ionisation_energies": [7.4e-16, 8.9e-16]}, "kT = 3 eV": {"value": 6e-15, "with_the_methods'_highest_and_lowest_ionisation_energies": [6e-15, 6.8e-15]}, "kT = 5 eV": {"value": 3.8e-14, "with_the_methods'_highest_and_lowest_ionisation_energies": [3.8e-14, 4.1e-14]}, "kT = 10 eV": {"value": 1.9e-13, "with_the_methods'_highest_and_lowest_ionisation_energies": [1.9e-13, 2e-13]}}, "on_G₀W₀'s_levels": {"G₀W₀_levels_[binding_eV,kinetic_eV,electrons,make-up]": [[9.6, 26.4, 4, "54% Br 4p, 42% C 2p"], [10.2, 18.7, 2, "100% Br 4p"], [10.9, 20.2, 4, "73% Br 4p, 22% C 2p"], [11.1, 17.7, 2, "87% Br 4p"], [11.3, 19.9, 4, "67% Br 4p, 20% Zr 4d"], [11.6, 23.5, 4, "70% Br 4p"], [11.8, 20.6, 2, "83% Br 4p"], [14.2, 37.2, 4, "77% C 2p"], [14.4, 26.4, 2, "85% C 2p"], [14.8, 35.0, 4, "70% C 2p, 26% H 1s"], [18.5, 26.5, 2, "55% C 2p, 29% H 1s"], [19.0, 36.8, 4, "49% C 2p, 25% C 2s"], [23.3, 14.5, 6, "90% Br 4s"], [23.6, 42.3, 4, "55% C 2s, 29% C 2p"], [28.0, 39.6, 2, "61% C 2s, 23% C 2p"], [37.8, 40.4, 6, "96% Zr 4p"], [62.2, 27.9, 2, "96% Zr 4s", "DFT's"], [280.9, 435.4, 10, "99% C 1s", "DFT's"]], "BEB_cross_section_Å²": {"10 eV": 0.113, "12 eV": 1.82, "15 eV": 6.31, "20 eV": 13.2, "30 eV": 21.9, "50 eV": 28.1, "70 eV": 28.8, "100 eV": 27.3, "200 eV": 20.8, "500 eV": 11.9, "1000 eV": 7.13}, "its_peak": {"eV": 66, "Å²": 28.8}, "BEB_rate_coefficient_for_Maxwellian_electrons_m³_per_s": {"kT = 2 eV": 9.9e-16, "kT = 3 eV": 7.9e-15, "kT = 5 eV": 4.8e-14, "kT = 10 eV": 2.3e-13}, "agreement": "Its first level, at 9.63 eV, is within 1% of ωB97M-V's vertical ionisation energy without its spin–orbit shift. Its peak is 14% above that on Hartree–Fock's levels, and its rate at kT = 3 eV is 30% above theirs."}, "in_ωB97M-V": {"dipole_moment_D": 4.33, "mean_polarisability_Å³": 23.1}, "atoms_in_ωB97X-D3(BJ)_Å": "Zr 0.000 0.000 0.000; C 1.047 -2.240 0.095; C 1.077 -1.725 1.413; C -0.264 -1.594 1.863; C -1.121 -2.049 0.829; C -0.313 -2.434 -0.270; H 1.911 -2.425 -0.543; H 1.968 -1.443 1.972; H -0.578 -1.194 2.828; H -2.209 -2.064 0.860; H -0.669 -2.793 -1.235; Br 0.927 0.171 -2.308; Br -2.313 0.922 -0.135; Br 1.278 1.641 1.373", "run_times": ["ωB97X-D3(BJ) relaxations of a neutral species, with its vibrations, and its single points in four functionals and with spin–orbit coupling, and its ions at that structure, its Hartree–Fock orbitals and its dipole in small fields, in PySCF (14 atoms): 2,410 s on 16 vCPUs (AMD EPYC).", "ωB97X-D3(BJ) single points of a neutral and its cation, with the neutral's Hartree–Fock orbitals and G0W0 levels, in PySCF (14 atoms): 424 s on 16 vCPUs (AMD EPYC)."]}